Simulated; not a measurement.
{"formula": "Ba2TiOF6", "space_group": "Cc", "property": "point defect", "of": {"defect": "F vacancy", "site": ["F", "4a", 0.3165, 0.4585, 0.0477]}, "method": {"name": "r²SCAN supercell at one k-point, searched from several starting structures in PBEsol, corrected for its size, and set against HSE06's band edges", "program": "VASP 6.6.1, with our DFT code for the band edges and the permittivity, and pydefect 0.10.1 for the correction", "known_error": "Seven anion vacancies' levels were 0.6 eV from measured ones on average; formation energies were 0.5 eV off for Schottky and Frenkel pairs, nearly all in halides, and a like calculation of neutral oxygen vacancies was 0.8 eV off."}, "notes": ["In such a compound of Ti, HSE06's gap may be too wide as well as too narrow, and the levels' depths err with it. The edges' error also passes into the formation energies of charged states, and of those with a shallow or localised carrier.", "The remaining notes are on the crystal's structure and ground state.", "In a wide-gap oxide of Ti, V, Nb, Ta, Mo or W, the gap in r²SCAN is typically 0 to 15% below the measured edge of absorption, by our tests."], "caution": "Some of these results are doubtful; see the notes after them.", "structure": {"cell": {"a": 11.411, "b": 9.306, "c": 7.224, "beta": 126.73}, "sites": [["Ba", "4a", 0, 0.1203, 0], ["Ba", "4a", 0.2027, 0.3265, 0.655], ["Ti", "4a", 0.3767, 0.0063, 0.569], ["O", "4a", 0.3723, 0.0632, 0.7934], ["F", "4a", 0.0018, 0.1456, 0.3719], ["F", "4a", 0.0584, 0.4053, 0.1771], ["F", "4a", 0.1872, 0.0863, 0.8903], ["F", "4a", 0.2814, 0.1823, 0.3906], ["F", "4a", 0.3165, 0.4585, 0.0477], ["F", "4a", 0.4769, 0.1687, 0.209]], "relaxed_in": "r²SCAN", "starting_structure": "a measured one from the Crystallography Open Database"}, "values": {"host_band_gap_eV": 5.86, "stable_charges": [1, 0], "further_charges_may_be_stable": true, "transition_levels": [{"charges": "+1/0", "above_valence_band_eV": 4.2, "below_conduction_band_eV": 1.66, "kind": "electron localised at the defect"}], "formation_energy_with_fermi_level_at_valence_band_top_eV": {"+1": -4.38, "0": -0.18}, "formation_energy_with_fermi_level_in_mid_gap_eV": -1.45, "growth_for_these_energies": {"favours_the_defect": "most", "chemical_potentials_from_elements_at_0_K_eV": {"F": -4.6}, "in_equilibrium_with": ["the phases into which the crystal would decompose, in its place", "solid BaF₂ from the Materials Project", "solid BaTiOF₄ from the Materials Project", "solid Ti₂O₃ from the Materials Project", "solid BaTiF₅ from our own calculations"]}, "opposite_growth": {"chemical_potentials_from_elements_at_0_K_eV": {"F": -2.75}, "in_equilibrium_with": ["the phases into which the crystal would decompose, in its place", "O₂ gas at 1000 K and 1 bar", "solid BaTiOF₄ from the Materials Project", "solid BaTiF₆ from the Materials Project"], "adds_to_formation_energy_eV": 1.85}, "unpaired_electrons": {"+1": 0, "0": 1}, "capture_of_a_carrier": {"charge_before": 0, "captures": "hole", "zero_phonon_line_eV": 4.2, "relaxation_energy_eV": 1.3, "mean_phonon_energy_meV": 70, "huang_rhys_factor": 18.5, "classical_barrier_to_nonradiative_capture_eV": 1.61, "emission_peak_if_radiative_eV": 2.9, "emission_width_at_300_K_eV": 0.76}}, "ground_state": {"method": "r²SCAN", "program": "our DFT code", "energy_above_hull_meV_per_atom": 7, "magnetic_order": "none"}, "notes_on_the_results": {"notes": ["Its formation energy is below zero at every Fermi level, so either the crystal takes up this defect in bulk, or a competing phase that would limit it isn't listed.", "Charges from +1 to −1 were calculated, in a supercell of 80 atoms whose images lie 11.4 Å apart. There, at one mean-value k-point, away from Γ, VASP relaxed seven defect structures with PBEsol, and then, with r²SCAN, the best at each charge that the defect held. A relaxation stops, often at its first step in the second functional, once it is predicted to gain under 4 meV more in the first or 8 meV in the second, and that gain is counted. One that runs out of steps may have up to 50 meV left. The size correction (after Kumagai and Oba) uses a static permittivity of 10.6 to 13.0 by axis. Of three sites it is on the one that is lowest at a charge of +1, by 0.44 and 0.53 eV in PBEsol. Its other charges were started only there, and on another site its levels may differ. Of the six sites that F has, only three were calculated.", "Aligned by the mean electrostatic potential, HSE06's valence-band top lies 0.86 eV below r²SCAN's, and its conduction-band bottom 0.58 eV above r²SCAN's, whose gap is 4.42 eV with the supercell's settings. Unless it is said below, a deep level stays put while those edges move, so its depth changes by that edge's shift.", "At the level (+1/0) the electron is localised on a single Ti (one with 4 F and 2 O neighbours). Its energy is taken from the orbital that it fills, in the distorted cell with that orbital empty, since r²SCAN would spread it out, and moves with the conduction-band bottom from r²SCAN to HSE06. It isn't known whether the defect can turn negative, since no starting structure put a second electron into the first one's distortion.", "At a charge of +1, its 4 nearest Ba (at first 2.62 to 2.76 Å away) move about 0.15 Å outwards, and its 3 nearest F (at first 2.66 to 3.07 Å away) move by 0.2 to 0.7 Å inwards. At a charge of 0 the defect has the localised electron. 91% of its orbital is on one Ti. The Ti's 2 bonds to O, of 1.75 to 2.04 Å, lengthen by 0.06 Å, and its 4 bonds to F, of 1.91 to 1.96 Å, lengthen by 0.10 Å.", "These energies put the crystal 7 meV per atom above its competing phases of other formulas, which is within the functional's error, so it is taken as level with them, which narrows the chemical potentials' range or fixes them.", "At a charge of 0 the defect can capture a hole from the valence-band top, which frees 4.20 eV. The atoms then move, by 2.4 amu^½ Å in mass-weighted distance, and give 1.30 eV to phonons, so the emission peaks at 2.90 eV. Of that relaxation, 0.50 eV is the correction for the cell's size, mostly for the ions' polarisation beyond it. The motion and its forces are only those within the cell. By the forces that set off that motion, the phonons' mean energy is 70 meV, and so the Huang–Rhys factor is 19. That makes the band 0.71 eV wide at half its height in the cold, and 0.76 eV at 300 K. The two states' parabolas cross 1.6 eV up, which is the classical barrier to capture without light. Any error in HSE06's gap passes into these energies. Stiff modes rule the phonons' mean energy, so the Huang–Rhys factor is a lower bound. The hole is taken from its band's edge, though by this method it first traps itself in this crystal, by 1.62 eV, which would lower the zero-phonon line by as much. In our tests in GaN, this method's emission peaks were 0.15 to 0.9 eV too low.", "By this method an electron also traps itself in the perfect crystal, by 1.29 eV, so no more than the rest of its depth binds it to the defect.", "F₂ and O₂ are taken as no richer than at 1000 K and 1 bar, and all else is at 0 K. With the Fermi level less than 4.38 eV above the valence-band top its energy is below zero, so it would form until it had pushed the Fermi level back."]}, "run_times": {"this_property": ["Our DFT code, r²SCAN single point (20 atoms, 32 k-points): 17 s on 4 vCPUs (AMD EPYC).", "Our DFT code, HSE06 single point with band energies (20 atoms, 18 k-points, bands at 2 k-points): 73 s on 16 vCPUs (AMD EPYC).", "Our DFT code, r²SCAN single point with band energies (20 atoms, 60 k-points, bands at 4 k-points): 47 s on 4 vCPUs (AMD EPYC).", "Our DFT code, r²SCAN DFPT Γ-point phonons, permittivity and Born charges with their ground state (20 atoms, 32 k-points, further k-points of its own for the field's response): 53 s on 16 vCPUs (AMD EPYC).", "pydefect, finite-size charge corrections, 12 runs: 2 to 3 s each on 4 vCPUs, summing to 31 s.", "Its runs, timed or not, include those on the perfect crystal, and any on an element, but not those behind its hull of competing phases."]}}